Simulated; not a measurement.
{"formula": "Na3MoO4Cl", "space_group": "P4/nmm", "property": "relaxed structure and ground state", "method": {"name": "r²SCAN+D4", "program": "dft", "in_general": "The crystal is relaxed with density functional theory in a plane-wave PAW code, using r²SCAN+D4, with spin. That is r²SCAN, a meta-GGA functional, with the D4 correction for dispersion forces. DFT starts from a learned potential's guess (PET-MAD or PET-OMat) where that lies near the starting structure, and from the starting structure too where the guess goes far. A few collinear magnetic orders are tried wherever a moment survives, and the relaxation keeps the starting symmetry unless such an order lowers it. All this is at 0 K, for perfectly ordered crystals, without zero-point energy, spin–orbit coupling or a Hubbard U. D4 adds an attraction between pairs of atoms, whose strength goes by their elements, their numbers of neighbours and their estimated charges, and a term for triples. For many elements the pairs' strength can change abruptly with the number of neighbours, which put steps of up to 40 meV per atom in the energies of their measured crystals as we scaled the cells. Such steps turned up with Be, Na, Mg, K, Ca, Cr, Mn, Fe, Co, Ni, Rb, Sr, Tc, Ru, Pd, In, Sn, Cs, Ba, Eu, Re, Os, Tl and Pb, though seldom with some of them. Smaller ones, of up to about 7 meV per atom, also turned up with some of the other elements, most often Mo and W."}, "notes": ["The dispersion term of r²SCAN+D4 can change abruptly with an atom's number of neighbours. As we scaled measured crystals' cells, this put steps of up to 18 meV per atom in the energies of some with Na. We didn't check this crystal or its elements' references for such a step. One could make its cell and energy wrong."], "values": {"volume_Å3_per_atom": 16.21, "density_g_per_cm3": 3.01, "formation_energy_eV_per_atom": -2.228, "band_gap_eV": 4.8, "least_direct_gap_eV": 4.83, "magnetic_order": "none"}, "structure": {"origin_choice": 2, "cell": {"a": 7.429, "c": 5.287}, "sites": [["Na", "2c", 0.25, 0.25, 0.3553], ["Na", "4d", 0, 0, 0], ["Mo", "2b", 0.75, 0.25, 0.5], ["O", "8i", 0.25, 0.5598, 0.2982], ["Cl", "2c", 0.25, 0.25, 0.8402]], "relaxed_in": "r²SCAN+D4", "starting_structure": "a measured one from the Crystallography Open Database", "before_relaxation": {"space_group": "P4/nmm", "origin_choice": 2, "cell": {"a": 7.494, "c": 5.341}, "sites": [["Na", "2c", 0.25, 0.25, 0.3642], ["Na", "4d", 0, 0, 0], ["Mo", "2b", 0.75, 0.25, 0.5], ["O", "8i", 0.25, 0.5616, 0.3025], ["Cl", "2c", 0.25, 0.25, 0.8478]]}}, "measured": ["Measured at an unlisted temperature: a = 7.494 Å and c = 5.341 Å (Han et al., Journal of Solid State Chemistry, 2016; COD 1561543). The relaxed volume is 2.7% smaller. In the measured cell, the relaxed fractional coordinates put every atom within 0.05 Å of its measured place."], "notes_on_the_results": {"notes": ["Relaxed Na₃MoO₄Cl: space group P4/nmm, 18 atoms in the primitive cell, 16.21 Å³ per atom, 3.01 g/cm³", "Neighbours: Na1 has 4 O at 2.32 Å and 2 Cl at 2.56 and 2.72 Å [NaO₄Cl₂ octahedron, angles 83 to 97°]. Na2 has 4 O at 2.48 Å and 2 Cl at 2.76 Å [NaO₄Cl₂ octahedron, angles 79 to 101°]. Mo has 4 O at 1.77 Å [MoO₄ tetrahedron]. O has 1 Mo at 1.77 Å and 3 Na (1 at 2.32 and 2 at 2.48 Å). Cl has 6 Na (1 at 2.56, 1 at 2.72 and 4 at 2.76 Å). The shortest Na–Na distance is 3.23 Å and Na–Mo 3.73 Å.", "Formation energy: −2.228 eV per atom, from bcc Na (space group Im-3m), bcc Mo (space group Im-3m), O₂ molecules and Cl₂ molecules.", "Magnetism: no moments survive from a start with parallel spins.", "Band gap (r²SCAN+D4): 4.80 eV, indirect, from Z to Γ. The least direct gap is 4.83 eV, at Γ."]}, "run_times": {"this_calculation": ["r²SCAN+D4 single point, 2 runs (18 atoms): 10 s (175 k-points) and 12 s (45 k-points, spin-polarised) on 4 vCPUs (AMD EPYC).", "r²SCAN+D4 relaxation (18 atoms, 45 k-points, 5 steps): 10 s on 4 vCPUs (AMD EPYC).", "r²SCAN+D4 single point with band energies (18 atoms, 45 k-points, bands at 44 k-points): 14 s on 16 vCPUs (Intel Xeon).", "r²SCAN+D4 single point with band energies (18 atoms, 45 k-points, bands at 23 k-points): 8 s on 4 vCPUs (AMD EPYC).", "Together these used 6.4 vCPU-minutes."]}}